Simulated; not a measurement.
{"material": "amorphous Si₂₇Sb₈As₇Se₅₈", "nominal_atomic_percent": {"As": 7.0, "Sb": 8.0, "Se": 58.0, "Si": 27.0}, "how_its_cells_were_made": "A learned potential (a NEP) cooled 6 melts of about 100 atoms (starting temperature 1200 K) at 0.7 K/ps, under 0.3 GPa, and another, PET-MAD, annealed them. VASP, in r²SCAN+rVV10 without spin, then relaxed each glass's atoms and volume at 0 K. The melts were cooled under a load, which was chosen to bring six trial glasses near their measured densities. So fast a quench leaves more disorder than a real glass has, and the composition may really crystallise or unmix.", "cell": "Number 3 of 6. One cell's values scatter about the glass's.", "atoms_in_the_cell": {"As": 7, "Sb": 7, "Se": 58, "Si": 27}, "structure": {"method": "A learned potential's quench, last relaxed in r²SCAN+rVV10 by our DFT code.", "cubic_cell_side_angstrom": 14.466, "positions_angstrom": {"As": [[5.29, 4.59, 13.84], [8.38, 10.66, 6.9], [0.6, 7.75, 9.15], [9.07, 12.53, 3.95], [2.84, 7.45, 8.0], [9.99, 12.39, 6.24], [4.72, 4.2, 5.65]], "Sb": [[8.24, 10.72, 9.63], [1.93, 11.07, 6.1], [7.12, 6.08, 0.74], [0.23, 10.87, 3.72], [13.97, 1.49, 10.14], [12.4, 9.15, 14.29], [8.84, 0.29, 6.88]], "Se": [[0.64, 10.18, 9.31], [4.73, 8.16, 1.29], [3.6, 14.01, 13.74], [9.66, 1.04, 11.78], [13.83, 8.4, 3.75], [12.84, 5.28, 1.75], [5.53, 1.79, 11.23], [1.69, 2.8, 10.94], [7.36, 9.34, 3.84], [8.11, 4.31, 11.68], [12.96, 13.3, 1.22], [6.39, 1.09, 4.83], [12.52, 9.59, 11.76], [3.94, 12.9, 10.47], [13.32, 4.83, 12.47], [0.2, 1.17, 13.5], [13.56, 7.73, 7.26], [1.43, 4.72, 7.61], [3.9, 2.13, 2.21], [4.11, 11.91, 4.99], [7.37, 1.56, 0.11], [10.71, 10.95, 3.04], [5.43, 11.87, 1.57], [6.25, 7.87, 12.09], [10.81, 0.74, 8.53], [0.22, 1.22, 7.66], [4.89, 5.4, 9.99], [10.49, 5.63, 8.07], [0.5, 12.42, 12.25], [7.46, 13.87, 8.92], [0.06, 1.93, 2.84], [8.1, 9.66, 0.45], [8.74, 4.02, 5.11], [9.41, 13.01, 0.32], [2.56, 1.06, 5.25], [1.64, 4.46, 0.1], [12.7, 3.62, 9.39], [4.7, 8.13, 5.13], [4.24, 9.11, 9.1], [10.26, 0.14, 3.6], [3.44, 10.28, 13.19], [1.89, 13.3, 2.17], [2.37, 5.92, 3.1], [9.45, 8.46, 10.08], [13.06, 4.21, 5.65], [0.38, 7.95, 0.09], [10.31, 12.03, 10.49], [6.97, 12.91, 12.37], [10.14, 9.07, 6.49], [11.44, 1.97, 0.81], [7.38, 3.13, 8.15], [10.88, 7.2, 13.59], [6.09, 5.29, 3.08], [7.27, 6.8, 7.35], [2.21, 9.96, 2.33], [10.52, 7.57, 2.9], [2.5, 6.99, 11.8], [9.24, 4.47, 1.05]], "Si": [[13.52, 1.04, 1.0], [4.49, 7.52, 10.69], [2.79, 12.36, 12.38], [9.18, 9.37, 2.46], [2.15, 0.96, 3.04], [4.39, 2.25, 4.5], [0.19, 10.27, 11.52], [6.19, 5.56, 11.88], [10.92, 14.31, 1.45], [9.5, 14.08, 9.98], [6.73, 3.11, 5.89], [14.02, 3.39, 7.56], [10.74, 6.13, 1.14], [6.67, 2.95, 12.9], [0.05, 5.9, 6.2], [3.5, 11.77, 2.82], [5.09, 14.17, 12.01], [6.29, 9.76, 1.88], [1.7, 8.91, 12.68], [14.17, 5.63, 14.4], [1.13, 7.18, 4.57], [8.4, 14.43, 13.33], [0.61, 3.34, 12.85], [9.31, 7.58, 8.01], [4.46, 6.86, 3.25], [2.57, 8.52, 5.87], [8.52, 4.88, 7.2]]}}, "density": {"method": "The volume that VASP's r²SCAN+rVV10 gave after the learned potential's quench.", "known_error": "It was about 4% under the measured density in 32 chalcogenide glasses and films.", "g_per_cm3": 3.68}, "thermal_conductivity": {"method": "Calculated by the harmonic theory of Allen and Feldman, in r²SCAN+rVV10 without spin, by our plane-wave PAW DFT code. That relaxed the cell's atoms again at its volume, to 0.003 eV/Å, and found its force constants by perturbation theory, at 300 eV and Γ. They were interpolated to 4×4×4 wavevectors, with the long-ranged forces of the Born charges. A mode's diffusivity sums its couplings to the others by the heat flux, and we gave that sum's delta function a Gaussian's standard deviation of 0.48 meV, which is four spacings of the lower half of the modes. The modes have Bose–Einstein statistics, and the structure is frozen at every temperature. Anharmonicity, the long free paths of sound waves, any electrons' heat and a film's interfaces are left out.", "known_error": "It usually reads low, and it failed its check on changes. For about 35 chalcogenide glasses and films at room temperature, it gave a median of about 0.75 of the measured value, and 0.6 to 1.15 for eight in ten. Most bulk selenides read about 0.7, as did Ge₂Sb₂Te₅, the best-measured film, while one laboratory's films and two Te-rich glasses mostly read high. It followed the changes among bulk Ge–Ga–Se glasses, but among like tellurides it did worse than assuming none. Other temperatures are unchecked, and many such glasses soften or crystallise below 600 K.", "at_300_k_w_per_m_k": 0.155, "along_x_y_and_z_at_300_k_w_per_m_k": [0.151, 0.171, 0.142], "by_temperature_w_per_m_k": {"100 K": 0.13, "150 K": 0.141, "200 K": 0.148, "250 K": 0.152, "300 K": 0.155, "400 K": 0.158, "500 K": 0.159, "600 K": 0.16}}, "dielectric_response": {"method": "Perturbation theory in r²SCAN+rVV10 by our DFT code, on one shifted k-point, with the ions' part from the harmonic modes at Γ. One soft mode can dominate that part in a cell.", "known_error": "These weren't checked against measurements, and defect levels in a quenched cell's gap can inflate them. In 99 chalcogenide cells the electronic constant was a median 6% above that of a method in VASP, and the static one 9%.", "electronic_dielectric_constant": 5.71, "static_dielectric_constant": 8.22, "mean_born_charges_e": {"As": 0.02, "Sb": 1.61, "Se": -1.2, "Si": 2.15}}, "run_times": ["r²SCAN+rVV10 relaxation, perturbation theory with a field and Allen–Feldman sums in our DFT code (99 atoms): 958 s on 16 vCPUs (AMD EPYC)."]}